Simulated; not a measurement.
{"formula": "Ca3O2(AsO4)", "space_group": "Cmc2_1", "property": "vacancy", "of": {"defect": "As vacancy", "charge": 0}, "method": {"name": "r²SCAN supercell, relaxed in a fixed cell", "program": "dft", "known_error": "In 25 pure metals the vacancy's energy was 0.3 eV from the measured one on average and up to 1.1 eV off, and five vacancies other than O's in compounds with a gap were 0.2 to 1.1 eV too low; no alloy or metallic compound was checked, and of magnetic compounds only two oxides, whose O vacancies were 0.3 and 0.9 eV too high."}, "notes": ["Only the neutral defect was calculated, though in a crystal with a gap a charged one may cost less.", "The remaining notes are on the crystal's structure and ground state.", "Where the moments lie on non-metals, the gap in r²SCAN can be far narrower than a hybrid functional's.", "r²SCAN can choose the wrong magnetic order, or give one to a crystal that really has none."], "caution": "Some of these results are doubtful; see the notes after them.", "structure": {"cell": {"a": 9.327, "b": 11.741, "c": 5.156}, "sites": [["Ca", "4a", 0, 0.1008, 0], ["Ca", "8b", 0.195, 0.3931, 0.0358], ["As", "4a", 0, 0.3054, 0.5805], ["O", "4a", 0, 0.2943, 0.2533], ["O", "4a", 0, 0.4415, 0.692], ["O", "8b", 0.1449, 0.2423, 0.7167], ["O", "8b", 0.1625, 0.0104, 0.2698]], "relaxed_in": "r²SCAN", "starting_structure": "a calculated one from the Alexandria database"}, "values": {"formation_energy_with_its_atom_put_in_its_element_eV": null, "element_as": null, "change_of_net_moment_muB": null}, "ground_state": {"method": "r²SCAN", "program": "dft", "energy_above_hull_meV_per_atom": 72, "magnetic_order": "antiferromagnetic"}, "notes_on_the_results": {"notes": ["Those differ slightly, which adds to the error of any difference between the runs, and can by itself fail a check.", "Its energy isn't settled. The crystal itself has a lower form, into which the defect lets it relax. With the atom put back, the supercell of 120 atoms relaxes to 12 meV per atom under the crystal, or 1.49 eV in all. There O has moved furthest, by 0.67 Å, and to within 0.1 Å the space group is Cm. It changes the moments of atoms over 5.2 Å away by up to 0.4 μB, so the supercell has left the crystal's magnetic state. In a supercell of 120 atoms that repeats every 10.3 Å, the calculation gave 9.22 eV for the vacancy on As, against black As (space group Cmce, not its usual form). The vacancy is set against the supercell relaxed without it, which lies 1.49 eV under the undistorted crystal. The cell's net moment changed by 1.00 μB. A lone vacancy's energy in this crystal may be very different, so nothing here counts as a value. A learned potential (PET-OMat) finds the crystal itself ready to distort, as DFT does, so DFT started from the undistorted crystal. There was no general search for other minima, and one may be lower. 18 further starting structures for DFT had a new bond or two between the vacancy's anions, or one anion moved into the empty site. One of the second kind gave the lowest form. Its lead over the other forms may include the crystal's own gain.", "The remaining notes are on the crystal's structure and ground state.", "In its magnetic order, a distortion strains the crystal by up to 0.4% and shifts atoms by up to 0.06 Å, which is averaged out in the structure that is given."]}, "run_times": {"this_property": ["The learned potential PET-OMat, relaxations of a supercell with a vacancy (119 atoms, 2 defect positions): 5.0 min on 16 vCPUs (AMD EPYC).", "r²SCAN relaxation in a fixed cell, 21 runs (6 k-points, spin-polarised): from 1.8 min (119 atoms, 8 steps) to 15 min (119 atoms, 28 steps) on 16 vCPUs, summing to 2.0 h.", "r²SCAN single point, 11 runs (spin-polarised): from 19 s (40 atoms, 18 k-points) to 3.8 min (119 atoms, 12 k-points) on 16 vCPUs, summing to 18 min.", "r²SCAN relaxation in a fixed cell (119 atoms, 6 k-points, spin-polarised, 23 steps): 80 min on 16 vCPUs (AMD EPYC).", "Together these used 59 vCPU-hours.", "Its runs, timed or not, include those on the perfect crystal, but not any shared ones behind its element's energy."]}}